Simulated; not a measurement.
{"formula": "Ti3SnO", "space_group": "Pm-3m", "property": "Mössbauer parameters", "of": {"nucleus": "119Sn"}, "method": {"name": "r²SCAN", "program": "dft", "known_error": "In our tests its isomer shifts missed 27 measured ones by 0.12 mm/s on average, and its splittings were typically a quarter off, and too large for tin(II)."}, "notes": ["The parameters are for atoms at rest. Velocities are for the γ ray of 23.87 keV.", "The hyperfine field rests on the calculated magnetic order, leaves out its orbital and dipolar parts, and isn't given as a value. At Sb in Pd₂MnSb it was 15% too large (Phys. Rev. C 13, OSTI 7362589).", "The isomer shift is against CaSnO₃ or SnO₂, from the density at the nucleus by a straight line that is fitted to the measured shifts of 27 sites. How well it ranks similar crystals hasn't been tested.", "The values leave out spin–orbit coupling.", "The remaining notes are on the crystal's structure and ground state.", "r²SCAN can give a metal moments that are too large, or that the real one lacks, and can choose the wrong order."], "caution": "The crystal's structure or ground state is in some doubt; see the notes after the results.", "structure": {"cell": {"a": 4.207}, "sites": [["Ti", "3c", 0, 0.5, 0.5], ["Sn", "1a", 0, 0, 0], ["O", "1b", 0.5, 0.5, 0.5]], "relaxed_in": "r²SCAN", "starting_structure": "a calculated one from the Open Quantum Materials Database"}, "values": {"sites": {"Sn": {"isomer_shift_mm_per_s": 1.45, "quadrupole_splitting_mm_per_s": 0, "contact_hyperfine_field_T": null}}}, "ground_state": {"method": "r²SCAN", "program": "dft", "energy_above_hull_meV_per_atom": 92, "magnetic_order": "ferromagnetic"}, "notes_on_the_results": {"notes": ["At Sn the calculation gives a contact hyperfine field of −20.8 T, counted as positive along the crystal's net spin moment.", "By Löwdin's projections, Sn's valence shell holds 1.36 s and 3.44 p electrons. These counts move charge from anions to cations, so they compare only between sites with like neighbours, and to about 0.03 electron. In a few test crystals an s electron was worth about +3.6 mm/s of shift, and a p electron −0.4.", "The remaining notes are on the crystal's structure and ground state.", "Another structure of this formula, one from OQMD in space group Cmcm, lies 33 meV per atom below the crystal."]}, "run_times": {"this_property": ["r²SCAN single point with electric field gradients, 2 runs (5 atoms, spin-polarised): 23 s (2,916 k-points) and 39 s (5,324 k-points) on 4 vCPUs (AMD EPYC).", "r²SCAN single point (5 atoms, 12×12×12 k-mesh, spin-polarised): 24 s on 4 vCPUs (AMD EPYC).", "Together these used 5.7 vCPU-minutes."]}}